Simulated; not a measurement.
{"material": "amorphous Sn₅₅Mg₂₉In₁₆ oxide", "family": "amorphous oxide semiconductors", "design": {"base": "Sn", "second": "Mg", "second_percent": 29, "third": "In", "third_percent": 16, "fourth": null, "fourth_percent": 0}, "nominal_atomic_percent": {"In": 6.08, "Mg": 11.03, "O": 61.98, "Sn": 20.91}, "method": "One cell of this glass, which learned potentials quenched from the melt and DFT then relaxed. One cell's values scatter about the glass's. Springs kept the hot anions from pairing. So fast a quench leaves more disorder than a real glass has, and the composition may really crystallise or unmix. VASP then calculated the cells in r²SCAN+rVV10 at one k-point, without spin. A cell counts as relaxed if no force is over 0.15 eV/Å. A learned potential proposes how the ions follow a strain or a field, and directions in which it slides are pinned. That can leave one cell's modulus a fifth too high. The moduli are Voigt's averages, an upper bound. Neighbours are counted within 1.32 times the cation's usual distance to its three nearest anions, and their means are over the cations. The mean bond length averages each kind of bond's median. The formation energy is from the elements' crystals and molecules, whose runs had their own cutoff and k-meshes, with no correction. The electrons' responses are plain r²SCAN's. ε∞ is from our DFT code, by perturbation theory on a 3×3×3 mesh, with the cells as VASP had relaxed them. The ions' part of κ is VASP's, with Born charges from a finite field at one k-point. The spectrum is VASP's, of independent electrons on a 3×3×3 mesh, with the empty bands raised by HSE06's shift. Tauc's line is fitted where α is 30,000 to 200,000 per cm, and no gap is given where it ends well below the cells' lowest transitions. The index is at 633 nm, from our DFT code's ε∞, with that spectrum's dispersion.", "check_against_measurements": {"summary": "Against measurements on dense films and bulk glasses of oxides and oxynitrides, this method's mean error, and its root-mean-square error in a change, were: density 1% low and 5% (45 cases); Young's modulus 18% low and 21% (29 cases); index 1% high and 3% (34 cases); dielectric constant κ 3% low and 37% (76 cases); Tauc gap 13% low and 23% (31 cases, and 1 with no value). Over amorphous materials of all sorts, they were 1% high and 2% for 50 bond lengths, and 1% high and 13% for 53 coordination numbers. No formation energy or thermal conductivity was compared. Those cases had ε∞ from VASP's finite field at one k-point, so the index and κ with our DFT code's ε∞ haven't been compared with measurements.", "properties": {"density": {"bar": "met", "least_change_taken_as_resolved": "12%"}, "Young's modulus": {"bar": "missed, with an error in a change of 21% (23% among films), against a bar of 11% and 64% for predicting no change", "least_change_taken_as_resolved": "26%"}, "refractive index": {"bar": "missed, with an error in a change of 4.1% among films, against a bar of 3.5% and 19% for predicting no change", "least_change_taken_as_resolved": "7%"}, "dielectric constant κ": {"bar": "missed, with an error in a change of 37% (45% among films), against a bar of 15% and 90% for predicting no change", "least_change_taken_as_resolved": "57%"}, "mean bond length": {"bar": "missed, with an error in a change of 2.7% among films, against a bar of 2% and 22% for predicting no change", "least_change_taken_as_resolved": "4%"}, "mean coordination number": {"bar": "missed, with an error in a change of 13% (15% among films), against a bar of 10% and 69% for predicting no change", "least_change_taken_as_resolved": "17%"}}}, "atoms_in_the_cell": {"In": 6, "Mg": 11, "O": 62, "Sn": 21}, "density_g_per_cm3": 5.853, "youngs_modulus_gpa": 133.84, "mean_coordination": 5.579, "mean_bond_length_angstrom": 2.079, "formation_energy_ev_per_atom": -2.015, "static_dielectric_constant": 13.046, "refractive_index": 2.035, "tauc_gap_ev": 2.667, "bulk_modulus_gpa": 114.473, "shear_modulus_gpa": 51.274, "electronic_dielectric_constant": 3.96, "hse06_gap_between_levels_at_gamma_ev": 2.374, "failures": [], "structure_from_the_learned_potential": {"cubic_cell_side_angstrom": 10.804, "positions_angstrom": {"In": [[3.371, 10.563, 9.57], [0.682, 1.18, 6.945], [7.679, 7.846, 10.266], [0.167, 7.871, 10.533], [8.974, 0.296, 4.743], [7.755, 6.534, 7.468]], "Mg": [[8.484, 4.33, 10.298], [4.314, 4.098, 2.761], [1.912, 4.177, 5.394], [8.46, 0.888, 9.473], [3.053, 6.06, 0.148], [1.593, 9.321, 5.199], [5.814, 5.179, 10.332], [7.111, 8.751, 4.204], [10.064, 3.239, 4.242], [2.171, 9.34, 1.807], [6.577, 6.179, 2.115]], "O": [[1.553, 6.633, 9.696], [5.498, 5.416, 3.745], [10.637, 10.337, 5.751], [2.907, 7.829, 4.399], [1.713, 2.232, 5.217], [0.776, 7.93, 1.901], [7.15, 4.584, 1.001], [10.056, 0.256, 8.417], [2.414, 0.026, 6.353], [9.396, 0.091, 0.213], [4.354, 1.645, 9.925], [7.678, 4.554, 6.49], [1.425, 9.749, 10.752], [10.641, 4.61, 5.501], [6.756, 0.28, 8.822], [9.932, 5.51, 7.846], [7.52, 5.865, 9.382], [5.455, 3.994, 8.622], [8.329, 3.862, 3.704], [9.575, 2.078, 5.837], [3.24, 7.392, 1.626], [5.952, 6.958, 0.466], [9.146, 7.551, 6.294], [0.373, 7.351, 4.383], [0.846, 8.242, 7.005], [2.746, 4.942, 3.796], [9.212, 2.953, 0.849], [4.06, 10.27, 1.651], [5.693, 7.904, 3.07], [6.892, 9.371, 0.707], [8.038, 10.059, 6.335], [5.825, 2.772, 3.068], [3.89, 1.002, 4.114], [10.791, 5.506, 2.568], [0.15, 3.007, 8.1], [4.121, 8.753, 10.228], [8.855, 1.318, 2.979], [1.466, 10.396, 3.296], [6.793, 1.305, 1.049], [3.402, 2.183, 1.978], [10.35, 4.86, 10.4], [9.419, 8.385, 9.078], [8.032, 2.773, 8.797], [1.826, 0.865, 8.819], [4.269, 9.693, 7.838], [4.282, 6.635, 6.802], [4.43, 4.431, 0.722], [3.728, 3.513, 6.256], [8.056, 6.638, 3.376], [9.217, 7.512, 0.837], [5.509, 9.16, 5.464], [5.44, 1.26, 6.839], [4.235, 6.105, 9.325], [6.666, 6.87, 5.622], [0.559, 2.772, 2.923], [1.817, 5.363, 7.074], [8.912, 9.267, 3.241], [6.555, 8.244, 8.269], [2.604, 3.9, 9.129], [6.658, 10.586, 3.319], [1.973, 4.588, 0.942], [1.163, 2.162, 0.317]], "Sn": [[0.15, 3.884, 1.28], [7.604, 2.92, 2.068], [0.127, 6.506, 6.243], [5.025, 8.534, 1.276], [1.877, 6.546, 3.045], [3.801, 4.836, 7.747], [0.824, 4.887, 8.9], [5.96, 2.12, 8.658], [4.77, 7.315, 4.857], [5.19, 0.94, 2.534], [6.168, 10.061, 7.112], [9.307, 3.593, 7.144], [1.981, 1.457, 3.306], [9.796, 7.378, 2.771], [8.095, 10.592, 1.79], [4.559, 7.834, 8.469], [9.842, 9.229, 7.289], [3.63, 1.512, 5.986], [0.391, 0.566, 10.192], [7.286, 5.227, 4.641], [3.1, 3.035, 0.12]]}}, "structure_relaxed_by_dft": {"cubic_cell_side_angstrom": 10.801, "positions_angstrom": {"In": [[3.382, 10.575, 9.571], [0.675, 1.173, 6.947], [7.676, 7.843, 10.265], [0.171, 7.873, 10.533], [8.97, 0.282, 4.742], [7.741, 6.527, 7.464]], "Mg": [[8.488, 4.337, 10.293], [4.312, 4.096, 2.761], [1.904, 4.17, 5.397], [8.46, 0.875, 9.471], [3.06, 6.062, 0.144], [1.58, 9.302, 5.186], [5.814, 5.181, 10.318], [7.107, 8.741, 4.19], [10.049, 3.217, 4.248], [2.171, 9.345, 1.8], [6.574, 6.175, 2.107]], "O": [[1.559, 6.636, 9.692], [5.497, 5.407, 3.735], [10.633, 10.323, 5.742], [2.9, 7.828, 4.392], [1.698, 2.224, 5.222], [0.776, 7.943, 1.897], [7.147, 4.585, 0.993], [10.064, 0.249, 8.419], [2.399, 0.004, 6.356], [9.406, 0.089, 0.217], [4.363, 1.654, 9.924], [7.676, 4.545, 6.481], [1.429, 9.752, 10.739], [10.625, 4.598, 5.501], [6.749, 0.274, 8.828], [9.923, 5.51, 7.843], [7.519, 5.859, 9.38], [5.453, 3.992, 8.606], [8.334, 3.868, 3.691], [9.561, 2.065, 5.841], [3.24, 7.392, 1.623], [5.946, 6.957, 0.46], [9.134, 7.543, 6.282], [0.376, 7.348, 4.383], [0.838, 8.229, 7.01], [2.751, 4.947, 3.805], [9.215, 2.958, 0.844], [4.059, 10.277, 1.647], [5.686, 7.899, 3.066], [6.896, 9.37, 0.712], [8.041, 10.067, 6.356], [5.829, 2.77, 3.07], [3.893, 1.013, 4.125], [10.788, 5.515, 2.568], [0.151, 3.006, 8.098], [4.117, 8.757, 10.226], [8.857, 1.319, 2.983], [1.466, 10.396, 3.293], [6.793, 1.305, 1.042], [3.404, 2.185, 1.98], [10.356, 4.861, 10.401], [9.413, 8.386, 9.076], [8.034, 2.767, 8.797], [1.842, 0.892, 8.817], [4.266, 9.702, 7.832], [4.274, 6.638, 6.794], [4.437, 4.433, 0.719], [3.708, 3.496, 6.269], [8.055, 6.641, 3.375], [9.213, 7.502, 0.835], [5.519, 9.156, 5.458], [5.439, 1.261, 6.841], [4.24, 6.102, 9.317], [6.656, 6.859, 5.619], [0.56, 2.775, 2.932], [1.815, 5.367, 7.067], [8.909, 9.262, 3.243], [6.54, 8.237, 8.273], [2.602, 3.91, 9.133], [6.657, 10.581, 3.318], [1.98, 4.598, 0.957], [1.171, 2.162, 0.333]], "Sn": [[0.152, 3.892, 1.291], [7.604, 2.921, 2.062], [0.12, 6.498, 6.236], [5.027, 8.54, 1.273], [1.882, 6.544, 3.032], [3.795, 4.838, 7.74], [0.821, 4.89, 8.894], [5.966, 2.119, 8.661], [4.764, 7.316, 4.853], [5.188, 0.942, 2.539], [6.168, 10.055, 7.114], [9.302, 3.589, 7.14], [1.985, 1.46, 3.307], [9.797, 7.38, 2.768], [8.101, 10.593, 1.787], [4.542, 7.839, 8.467], [9.834, 9.218, 7.282], [3.617, 1.493, 6.003], [0.403, 0.577, 10.187], [7.287, 5.224, 4.633], [3.101, 3.037, 0.12]]}}, "run_times": ["r²SCAN response to a field in our DFT code, 4 runs (100 atoms): 30 to 34 s each on one H100."]}